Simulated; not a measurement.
{"formula": "Ca2La3Pt2", "space_group": "C2/m", "property": "optical response and colour of a metal", "method": {"name": "r²SCAN", "program": "dft", "known_error": "In our tests on 21 metals, its reflectance near 633 nm missed the measured one by 4 percentage points in the median, but by 19 to 28 in copper, TiN and AuAl₂, and in an earlier test by 38 in VN."}, "notes": ["The spectrum is that of independent particles, without local fields or spin–orbit coupling. The free electrons' damping isn't calculated, but taken as 0.1 eV. The transitions between bands are smeared by 0.1 eV, and their lifetimes, which would smooth peaks and dips, are left out.", "A reflectance is a flat surface's at normal incidence, and the colour is that of its mirror reflection in daylight. They and ε are means over polarisations. The film is free-standing and has that mean ε, and the sunlight is AM1.5G. The sphere is far smaller than the wavelength, and a value for a range is a mean over photon energy.", "r²SCAN misplaces the f levels of La, so the transitions from or to them are unreliable.", "The lowest plasmon is taken as the first energy at which ε₁ rises through zero with an ε₂ under 2, or under 5 if that zero is sharp. The strongest peak of energy loss can lie far higher. Over 8 eV ε₁ often grazes zero, so the plasmon can be many eV wide, and another zero could have counted. Its energy hasn't been tested against measurement."], "structure": {"cell": {"a": 13.335, "b": 3.972, "c": 9.63, "beta": 119.1}, "sites": [["Ca", "4i", 0.3206, 0, 0.1918], ["La", "2a", 0, 0, 0], ["La", "4i", 0.117, 0, 0.4338], ["Pt", "4i", 0.3305, 0, 0.7484]], "relaxed_in": "r²SCAN", "starting_structure": "a calculated one from the Alexandria database"}, "values": {"unscreened_plasma_energy_of_free_electrons_eV": 2.39, "least_unscreened_plasma_energy_over_polarisations_eV": 1.85, "polarisation_of_plasmon_and_onset": "in the direction in which the crystal conducts best", "lowest_plasmon_eV": 10.97, "interband_onset_eV": null, "reflectance_percent": {"450 nm": 46, "550 nm": 57, "633 nm": 61, "650 nm": 62}, "permittivity_at_633_nm": {"ε1": -7.8, "ε2": 13}, "interband_ε2": {"0.5 eV": 68, "0.75 eV": 47, "1 eV": 37, "1.25 eV": 29, "1.5 eV": 23, "2 eV": 12, "3 eV": 5.7, "5 eV": 6.8}, "plasmonic_quality_−ε1/ε2_at_633_nm": 0.6, "colour_CIELAB": {"L*": 80, "a*": -1, "b*": 12, "C*": 12}, "sunlight_absorbed_by_an_opaque_piece_percent": 40, "daylight_through_a_10_nm_film_percent": 38, "width_of_hyperbolic_range_eV": 0.0, "absorption_of_a_small_sphere_in_water_um2_per_um3": {"400 to 700 nm": 32, "700 to 1350 nm": 5.6}, "mean_interband_ε2_from_800_to_2500_nm": 38}, "ground_state": {"method": "r²SCAN", "program": "dft", "energy_above_hull_meV_per_atom": 34, "magnetic_order": "none"}, "notes_on_the_results": {"notes": ["The free electrons' plasma energy is 2.39 eV (3.0 along b, 2.2 nearly perpendicular to the ab plane and 1.9 at 6° from a). The plasmon is given for light polarised in the direction in which the crystal conducts best. That polarisation's ε₁ first rises through zero at 2.88 eV, but with an ε₂ of 6.3 that is too damped to count as a plasmon. The lowest zero that is sharp, or has little loss, is the plasmon at 10.97 eV.", "Up to 8 eV, the mean ε₂ of the transitions between bands has a local peak of 6.8 at 4.9 eV. For light polarised in the direction in which the crystal conducts best, the ε₂ of the transitions between bands is already over 1 at 0.3 eV, the lowest energy that is looked at, so no onset is given. A clear window, in which it stays under 1 just above the plasmon, is looked for only where the plasmon lies under 5 eV.", "At 633 nm, depending on the polarisation, the reflectance runs from 57 to 65%, a contrast of 9 points by the unrounded values.", "Between 0.5 and 5 eV, a small sphere of it in water absorbs with its most prominent peak at 2.88 eV, where its cross-section for each volume is 49 μm² per μm³ and ε is −3.0 + 4.8i for the polarisation that absorbs most. By 5 eV that cross-section has risen further, to 65. The sphere's plasmon needs ε₁ near −3.5 and a small ε₂.", "From 3.91 eV to 5.14 eV, ε₁ is negative for one polarisation and positive for another, and that is the widest of several such stretches. But to count as hyperbolic it has to be larger in size than ε₂ in both, and no such range is 0.05 eV wide. Within that stretch it comes nearest at 4.86 eV, where ε is −0.94 + 7.5i at 56° from c and 0.83 + 6.4i at 27° from a."]}, "run_times": {"this_property": ["r²SCAN single point with independent-particle optics (7 atoms, 288 k-points, 162 bands, k·p interpolation between the k-points): 3.3 min on 4 vCPUs (AMD EPYC)."]}}